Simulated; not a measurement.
{"formula": "Y3Fe2Si4", "space_group": "C2/m", "property": "Bader charges", "method": {"name": "r²SCAN, with Bader's analysis of the density", "program": "our DFT code", "known_error": "In our tests on over 100 crystals, our DFT code's and VASP's mean charges of an element differed by 0.01 e in the median, and by about 0.3 e at most, in perchlorates, where our DFT code's match a calculation with all the electrons."}, "notes": ["Sites are numbered by element in the order of the structure's list, and are given only where an element's atoms differ by 0.05 e or more.", "A Bader charge is not an oxidation state: in a salt it's usually smaller, and in an alloy it also counts how the atoms share the space.", "Our own script averages the atoms' charges, and gives any maximum of the density on a bond between two like atoms of a non-metal or metalloid to those atoms.", "Electrons between the atoms, as in an electride, count as an atom's unless the density has a maximum there.", "The remaining notes are on the crystal's structure and ground state.", "r²SCAN puts the magnetic metals Cr, Fe and Co too low in energy beside many of their compounds, so one that has been made can seem unstable, most of all where that element is among its competing phases.", "r²SCAN can give a metal moments that are too large, or that the real one lacks, and can choose the wrong order."], "caution": "The crystal's structure or ground state is in some doubt; see the notes after the results.", "structure": {"cell": {"a": 10.547, "b": 4.089, "c": 7.991, "beta": 107.6}, "sites": [["Y", "2a", 0, 0, 0], ["Y", "4i", 0.3783, 0, 0.3079], ["Fe", "4i", 0.3159, 0, 0.6491], ["Si", "4i", 0.1055, 0, 0.4095], ["Si", "4i", 0.2809, 0, 0.9252]], "relaxed_in": "r²SCAN", "starting_structure": "a calculated one from the Alexandria database"}, "values": {"mean_charges_e": {"Y": 1.62, "Fe": -0.37, "Si": -1.03}, "charges_of_unlike_sites_e": {"Si1": -0.95, "Si2": -1.11}, "mean_basin_volumes_Å3": {"Y": 15.3, "Fe": 15.3, "Si": 21.9}}, "ground_state": {"method": "r²SCAN", "program": "our DFT code", "energy_above_hull_meV_per_atom": 66, "magnetic_order": "antiferromagnetic"}, "notes_on_the_results": {"notes": ["The remaining notes are on the crystal's structure and ground state.", "In its magnetic order, a distortion shifts atoms by up to 0.03 Å, which is averaged out in the structure that is given."]}, "run_times": {"this_property": ["Our DFT code, r²SCAN single point with Bader charges (18 atoms, 315 k-points, spin-polarised): 2.7 min on 16 vCPUs (AMD EPYC)."]}}